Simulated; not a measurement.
{"formula": "Ta2NbSe4", "space_group": "C2/m", "property": "electric field gradients and quadrupole couplings", "method": {"name": "r²SCAN", "program": "dft", "known_error": "In our tests on 74 crystals, none a known magnet or with a U, 83 quadrupole couplings lay typically 10% from the measured ones, but small ones can be far off, and in four salts with nearly degenerate d orbitals Fe's Mössbauer splittings were mostly 1.6 to 3 times too large."}, "notes": ["The gradients are for atoms at rest. Vzz is the tensor's principal value of largest size. A coupling is the size of eQVzz/h, for the isotope's tabulated quadrupole moment Q (Stone, IAEA, INDC(NDS)-0833, 2021). A site's number counts its element's sites in the structure's order.", "Spin–orbit coupling is left out, which can move the gradients at and beside Ta. In our tests it moved some heavy elements' by next to nothing, and Bi's in Bi₂Se₃ by over half.", "The gradients are those of the magnetic state, whose order, uneven filling of the orbitals or slight distortion can give a site a gradient or an asymmetry that the structure's symmetry forbids. Where it makes a site's atoms differ, the largest is given. An NQR line leaves out the hyperfine field of that order, which would split it.", "The remaining notes are on the crystal's structure and ground state.", "r²SCAN can give a metal moments that are too large, or that the real one lacks, and can choose the wrong order."], "caution": "Some of these results are doubtful; see the notes after them.", "structure": {"cell": {"a": 14.178, "b": 3.47, "c": 6.333, "beta": 114.58}, "sites": [["Ta", "4i", 0.2555, 0, 0.3246], ["Nb", "2a", 0, 0, 0], ["Se", "4i", 0.1048, 0, 0.4537], ["Se", "4i", 0.3583, 0, 0.0209]], "relaxed_in": "r²SCAN", "starting_structure": "a calculated one from the Alexandria database"}, "values": {"sites": {"Ta": {"Vzz_1e21_V_per_m2": 0.58, "asymmetry": 0.67, "isotope": "181Ta", "quadrupole_coupling_size_MHz": 44.4, "highest_NQR_line_MHz": 9.07}, "Nb": {"Vzz_1e21_V_per_m2": -1.61, "asymmetry": 0.79, "Vzz_axis": "towards a neighbouring Se", "isotope": "93Nb", "quadrupole_coupling_size_MHz": 12.4, "highest_NQR_line_MHz": 1.97}, "Se1": {"Vzz_1e21_V_per_m2": -4.95, "asymmetry": 0.71}, "Se2": {"Vzz_1e21_V_per_m2": 2.56, "asymmetry": 0.17}}}, "ground_state": {"method": "r²SCAN", "program": "dft", "energy_above_hull_meV_per_atom": 44, "magnetic_order": "antiferromagnetic"}, "notes_on_the_results": {"notes": ["By Löwdin's projections, Nb's d orbitals hold 4.19 electrons, and dxy + dx²−y² − (dxz + dyz)/2 − dz² is +0.06, with z along the axis of Vzz. These counts move charge from anions to cations, so they compare only between sites with like neighbours, and to about 0.03 electron. A positive imbalance makes Vzz more positive, but uneven p orbitals, which aren't counted, often outweigh it.", "At Ta, Se1 and Se2, a coarser mesh of k-points may change the gradient by up to a quarter, or by 0.04 × 10²¹ V/m² where it is small."]}, "run_times": {"this_property": ["r²SCAN single point with electric field gradients, 2 runs (14 atoms, spin-polarised): 96 s (720 k-points) and 2.1 min (336 k-points) on 16 vCPUs.", "r²SCAN single point (14 atoms, 336 k-points, spin-polarised): 65 s on 16 vCPUs (AMD EPYC).", "Together these used 76 vCPU-minutes."]}}